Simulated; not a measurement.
{"formula": "NiMn2V3(PO4)6", "space_group": "R3", "property": "magnetic ground state among collinear orders", "method": {"name": "r²SCAN+U (U = 2.4 eV on Ni, 1.7 eV on Mn and 1 eV on V)", "program": "dft", "known_error": "On oxides and halides with a U in our tests, it told rightly whether a magnet has a net moment or is an antiferromagnet in 158 of 184, missed measured ordered moments by 0.3 μB on average, and gave an order to 10 of 11 that really have none. Its competing phases and elements may have used one too. Put on one zero, their energies agreed within 0.13 meV per atom in nine of ten, but about one magnetic run in fifty ended in another state."}, "notes": ["The moments are spins alone, and a site's is that within a sphere whose radius is about 0.4 of its atom's shortest bond.", "A label such as Mn1 counts that element's sites, in the structure's order.", "In our tests on oxides, the gap in r²SCAN with a U missed measured ones by 0.5 eV on average, and was about as often too wide as too narrow."], "caution": "Some of these results are doubtful; see the notes after them.", "values": {"magnetic_order": "ferrimagnetic", "kind_of_order_is_decided_in_this_method": true, "net_moment_μB_per_formula_unit": 3.0, "magnetisation_T": 0.08, "site_moments_μB": {"Ni": 1.72, "Mn1": -4.27, "Mn2": 4.34, "V1": -0.86, "V2": 0.82, "V3": 0.83}, "list_of_orders": [{"order": "the ground state's order (spins opposed in all of the Mn1–Ni pairs at 2.87 Å, all of the V1–V2 pairs at 4.39 Å, none of the Ni–V3 pairs at 4.41 Å and all of the Mn1–V3 pairs at 4.94 Å)", "energy_meV_per_magnetic_atom": -1.6}, {"order": "spins opposed in none of the Mn1–Ni pairs at 2.87 Å, all of the V1–V2 pairs at 4.39 Å, all of the Ni–V3 pairs at 4.41 Å and 1/3 of the Mn1–V3 pairs at 4.94 Å", "energy_meV_per_magnetic_atom": -0.9}, {"order": "spins opposed in none of the Mn1–Ni pairs at 2.87 Å, all of the V1–V2 pairs at 4.39 Å, none of the Ni–V3 pairs at 4.41 Å and 1/3 of the Mn1–V3 pairs at 4.94 Å", "energy_meV_per_magnetic_atom": -0.8}, {"order": "parallel spins", "energy_meV_per_magnetic_atom": 0}, {"order": "Mn and V opposed to Ni (spins opposed in all of the Mn1–Ni pairs at 2.87 Å, none of the V1–V2 pairs at 4.39 Å, all of the Ni–V3 pairs at 4.41 Å and none of the Mn1–V3 pairs at 4.94 Å)", "energy_meV_per_magnetic_atom": 1.4}, {"order": "Mn opposed to Ni and V (spins opposed in all of the Mn1–Ni pairs at 2.87 Å, none of the V1–V2 pairs at 4.39 Å, none of the Ni–V3 pairs at 4.41 Å and all of the Mn1–V3 pairs at 4.94 Å)", "energy_meV_per_magnetic_atom": 5.3}, {"order": "Ni and Mn opposed to V (spins opposed in none of the Mn1–Ni pairs at 2.87 Å, none of the V1–V2 pairs at 4.39 Å, all of the Ni–V3 pairs at 4.41 Å and all of the Mn1–V3 pairs at 4.94 Å)", "energy_meV_per_magnetic_atom": 5.7}]}, "structure": {"cell": {"a": 8.523, "c": 20.714}, "sites": [["Ni", "3a", 0, 0, 0.0017], ["Mn", "3a", 0, 0, 0.1404], ["Mn", "3a", 0, 0, 0.6419], ["V", "3a", 0, 0, 0.2862], ["V", "3a", 0, 0, 0.4979], ["V", "3a", 0, 0, 0.7888], ["P", "9b", 0.0005, 0.2924, 0.8948], ["P", "9b", 0.0034, 0.7113, 0.3934], ["O", "9b", 0.0057, 0.8121, 0.3314], ["O", "9b", 0.0042, 0.1918, 0.8328], ["O", "9b", 0.0229, 0.8257, 0.4531], ["O", "9b", 0.0044, 0.1766, 0.5601], ["O", "9b", 0.0321, 0.8347, 0.0688], ["O", "9b", 0.1388, 0.4573, 0.6224], ["O", "9b", 0.1749, 0.4813, 0.889], ["O", "9b", 0.1722, 0.6884, 0.3887]], "relaxed_in": "r²SCAN+U (U = 2.4 eV on Ni, 1.7 eV on Mn and 1 eV on V)", "starting_structure": "a calculated one from the Materials Project"}, "ground_state": {"method": "r²SCAN+U", "program": "dft", "energy_above_hull_meV_per_atom": 22}, "notes_on_the_results": {"notes": ["By their coarse meshes of k-points, the list's energies can be several meV off.", "Spins are opposed in all of the Mn1–Ni pairs at 2.87 Å and in none of the Mn2–V2 pairs at 2.98 Å.", "This is the lowest state found from 32 collinear starts. The list's distances and energies, per Ni or Mn or V atom, are from rougher runs with fewer k-points, on the structure relaxed from parallel spins. With the full k-points, and relaxed only where that promised a gain, this state lies 1.6 meV per Ni or Mn or V atom below parallel spins. Relaxing this order promised next to no gain, so its structure is the one to which the parallel start relaxed. The list leaves out further states, from −0.7 up.", "The electrons with a U may settle in several states, and this is the lowest that a search found in this cell."]}}